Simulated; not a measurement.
{"formula": "La4Ga2O9", "space_group": "P2_1/c", "property": "elastic stiffness", "method": {"name": "r²SCAN, from the stresses under strains of about 1% with the atoms relaxed, at 0 K", "program": "dft", "known_error": "In our tests of r²SCAN on semiconductors and insulators without moments, the bulk modulus was typically 6% from the measured one (167 crystals), and the shear modulus 4%, mostly too high (57)."}, "notes": ["The constants are the independent ones, in Voigt's notation, with x along a and y in the plane of a and b.", "The first three moduli are a polycrystal's, as Hill's means of Reuss's and Voigt's bounds, and they give the sound speeds and the Debye temperature. The hydrostatic bulk modulus is a single crystal's, in the limit of zero pressure. The minimum conductivity is Cahill's estimate of what vibrations alone would carry in the same solid fully disordered, at high temperature, and isn't the crystal's.", "An elastically stable crystal can still have unstable vibrations.", "The remaining notes are on the crystal's structure and ground state.", "The gap in r²SCAN is typically 20 to 30% too narrow, by our tests."], "structure": {"cell": {"a": 7.985, "b": 11.212, "c": 11.615, "beta": 109.49}, "sites": [["La", "4e", 0.0222, 0.0982, 0.2867], ["La", "4e", 0.1665, 0.6233, 0.5734], ["La", "4e", 0.336, 0.1242, 0.915], ["La", "4e", 0.4745, 0.5847, 0.1915], ["Ga", "4e", 0.1537, 0.1894, 0.6185], ["Ga", "4e", 0.2787, 0.6922, 0.8704], ["O", "4e", 0.0707, 0.0094, 0.8992], ["O", "4e", 0.0659, 0.7479, 0.883], ["O", "4e", 0.1369, 0.2281, 0.4626], ["O", "4e", 0.2039, 0.037, 0.6776], ["O", "4e", 0.2675, 0.7194, 0.2333], ["O", "4e", 0.2769, 0.5365, 0.8237], ["O", "4e", 0.285, 0.2182, 0.2487], ["O", "4e", 0.4246, 0.0017, 0.105], ["O", "4e", 0.4234, 0.7329, 0.0222]], "relaxed_in": "r²SCAN", "starting_structure": "a measured one from the Crystallography Open Database"}, "values": {"bulk_modulus_GPa": 116, "shear_modulus_GPa": 49.2, "young_modulus_GPa": 129, "poisson_ratio": 0.31, "elastically_stable": true, "elastic_constants_GPa": {"C11": 190, "C12": 89.1, "C13": 79.1, "C22": 199, "C23": 85.2, "C33": 156, "C44": 51.6, "C55": 46.7, "C66": 51.5, "C15": 4.1, "C25": -1.3, "C35": 2.8, "C46": 1.3}, "density_g_per_cm3": 5.68, "hydrostatic_bulk_modulus_GPa": 115, "bulk_modulus_bounds_GPa": [115, 117], "shear_modulus_bounds_GPa": [49.0, 49.4], "universal_anisotropy_index": 0.07, "bulk_over_shear_modulus": 2.36, "young_moduli_along_x_y_z_GPa": [136, 138, 109], "linear_compressibilities_along_x_y_z_per_TPa": [2.63, 2.18, 3.88], "longitudinal_sound_speed_km_per_s": 5.65, "transverse_sound_speed_km_per_s": 2.94, "mean_sound_speed_km_per_s": 3.29, "debye_temperature_K": 386, "minimum_lattice_thermal_conductivity_W_per_m_K": 1.0}, "ground_state": {"method": "r²SCAN", "program": "dft", "energy_above_hull_meV_per_atom": 0, "magnetic_order": "none"}, "run_times": {"this_property": ["r²SCAN relaxation in a fixed cell for the elastic constants, 9 runs (60 atoms, 24 k-points): from 36 s (1 step) to 1.8 min (6 steps) on 16 vCPUs (AMD EPYC), summing to 14 min."]}}